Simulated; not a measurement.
{"series": "Cl_S in monolayer MoS₂", "what_changes": "the biaxial strain", "about": "These values are gathered from the members' own records, and the series may have further members that aren't given here. A pair of members is compared in the methods that have both. The methods disagree on it if two put it in opposite orders, each by more than any stated margin, and it's otherwise too close to tell if one is within that margin. Signs are counted likewise. A percentage is null where the mean size is within the margin. Agreement between methods doesn't show that they're right.", "quantities": [{"quantity": "the neutral defect's formation energy, with every element from its own phase, in eV", "methods_and_checks": ["Plane-wave DFT, of single defects or pairs in free-standing monolayers, in cells of 72 to 252 sites at Γ, with no spin–orbit coupling. Each charge's lowest shape and spin was searched for, and charged cells are corrected to a lone defect. HSE06, r²SCAN+rVV10 and rev-vdW-DF2 are relaxed on their own lattices. The screened hybrid, whose exact exchange follows the sheet's screening, is a single point on HSE06's structure. X_Y is X on a site of Y, v a vacancy, ad an adatom and i an interstitial. The levels missed their lab check, by about 15% of the gap against 12 that were measured on substrates, and ordered those no better than chance. HSE06's type of doping was right in 24 of 26 cases. No formation energy was checked against a measurement."], "members": [{"member": "-2%", "HSE06": 1.39, "r²SCAN+rVV10": 1.06, "rev-vdW-DF2": 1.16}, {"member": "0%", "HSE06": 1.31, "r²SCAN+rVV10": 1.0, "rev-vdW-DF2": 1.14}, {"member": "+2%", "note": "In rev-vdW-DF2 a carrier spreads over the cell, unlike in HSE06.", "HSE06": 1.2, "r²SCAN+rVV10": 0.87, "rev-vdW-DF2": 1.0}, {"member": "+4%", "note": "The defect overlaps its images, so this value depends on the cell's size. In r²SCAN+rVV10 it moves by +0.16 eV from Γ to the zone's boundary. In r²SCAN+rVV10 and rev-vdW-DF2 a carrier spreads over the cell, unlike in HSE06.", "HSE06": 1.0, "r²SCAN+rVV10": 0.63, "rev-vdW-DF2": 0.77}], "agreement": {"margin": 0.1, "all methods": {"on_each_member's_sign": {"agree": 4, "disagree": 0}, "on_each_pair's_order": {"agree": 5, "disagree": 0, "too_close_to_tell": 1}}, "r²SCAN+rVV10 against HSE06": {"on_each_member's_sign": {"agree": 4, "disagree": 0}, "on_each_pair's_order": {"agree": 5, "disagree": 0, "too_close_to_tell": 1}, "mean_difference": -0.335, "mean_absolute_difference_as_percent_of_the_mean_size": 27.3, "mean_absolute_difference_in_changes_between_members_as_percent_of_their_mean_size": 14.1}, "rev-vdW-DF2 against HSE06": {"on_each_member's_sign": {"agree": 4, "disagree": 0}, "on_each_pair's_order": {"agree": 5, "disagree": 0, "too_close_to_tell": 1}, "mean_difference": -0.208, "mean_absolute_difference_as_percent_of_the_mean_size": 16.9, "mean_absolute_difference_in_changes_between_members_as_percent_of_their_mean_size": 16.4}}}, {"quantity": "the (+1/0) level, in eV above the middle of each method's own gap", "methods_and_checks": ["Plane-wave DFT, of single defects or pairs in free-standing monolayers, in cells of 72 to 252 sites at Γ, with no spin–orbit coupling. Each charge's lowest shape and spin was searched for, and charged cells are corrected to a lone defect. HSE06, r²SCAN+rVV10 and rev-vdW-DF2 are relaxed on their own lattices. The screened hybrid, whose exact exchange follows the sheet's screening, is a single point on HSE06's structure. X_Y is X on a site of Y, v a vacancy, ad an adatom and i an interstitial. The levels missed their lab check, by about 15% of the gap against 12 that were measured on substrates, and ordered those no better than chance. HSE06's type of doping was right in 24 of 26 cases. No formation energy was checked against a measurement."], "members": [{"member": "-2%", "note": "HSE06's gap is 2.50 eV.", "HSE06": 0.18, "screened hybrid": 0.2, "r²SCAN+rVV10": 0.2, "rev-vdW-DF2": 0.23}, {"member": "0%", "note": "HSE06's gap is 2.22 eV.", "HSE06": 0.27, "screened hybrid": 0.29, "r²SCAN+rVV10": 0.27, "rev-vdW-DF2": 0.29}, {"member": "+2%", "note": "HSE06's gap is 1.75 eV. In rev-vdW-DF2 a carrier spreads over the cell, unlike in HSE06.", "HSE06": 0.24, "screened hybrid": 0.25, "r²SCAN+rVV10": 0.18, "rev-vdW-DF2": 0.22}, {"member": "+4%", "note": "HSE06's gap is 1.29 eV. The defect overlaps its images, so this value depends on the cell's size. In r²SCAN+rVV10 it moves by +0.16 eV from Γ to the zone's boundary. In r²SCAN+rVV10, rev-vdW-DF2 and r²SCAN+rVV10 with spin–orbit coupling a carrier spreads over the cell, unlike in HSE06.", "HSE06": 0.12, "screened hybrid": 0.14, "r²SCAN+rVV10": 0.01, "rev-vdW-DF2": 0.05}], "agreement": {"margin": 0.1, "all methods": {"on_each_member's_sign": {"agree": 3, "disagree": 0, "too_close_to_tell": 1}, "on_each_pair's_order": {"agree": 2, "disagree": 0, "too_close_to_tell": 4}}, "screened hybrid against HSE06": {"on_each_member's_sign": {"agree": 4, "disagree": 0}, "on_each_pair's_order": {"agree": 2, "disagree": 0, "too_close_to_tell": 4}, "mean_difference": 0.0175, "mean_absolute_difference_as_percent_of_the_mean_size": 8.6, "mean_absolute_difference_in_changes_between_members_as_percent_of_their_mean_size": null}, "r²SCAN+rVV10 against HSE06": {"on_each_member's_sign": {"agree": 3, "disagree": 0, "too_close_to_tell": 1}, "on_each_pair's_order": {"agree": 2, "disagree": 0, "too_close_to_tell": 4}, "mean_difference": -0.0375, "mean_absolute_difference_as_percent_of_the_mean_size": 23.5, "mean_absolute_difference_in_changes_between_members_as_percent_of_their_mean_size": null}, "rev-vdW-DF2 against HSE06": {"on_each_member's_sign": {"agree": 3, "disagree": 0, "too_close_to_tell": 1}, "on_each_pair's_order": {"agree": 2, "disagree": 0, "too_close_to_tell": 4}, "mean_difference": -0.005, "mean_absolute_difference_as_percent_of_the_mean_size": 19.8, "mean_absolute_difference_in_changes_between_members_as_percent_of_their_mean_size": null}}}, {"quantity": "the (0/-1) level, in eV above the middle of each method's own gap", "methods_and_checks": ["Plane-wave DFT, of single defects or pairs in free-standing monolayers, in cells of 72 to 252 sites at Γ, with no spin–orbit coupling. Each charge's lowest shape and spin was searched for, and charged cells are corrected to a lone defect. HSE06, r²SCAN+rVV10 and rev-vdW-DF2 are relaxed on their own lattices. The screened hybrid, whose exact exchange follows the sheet's screening, is a single point on HSE06's structure. X_Y is X on a site of Y, v a vacancy, ad an adatom and i an interstitial. The levels missed their lab check, by about 15% of the gap against 12 that were measured on substrates, and ordered those no better than chance. HSE06's type of doping was right in 24 of 26 cases. No formation energy was checked against a measurement."], "members": [{"member": "-2%", "note": "HSE06's gap is 2.50 eV.", "HSE06": 1.12, "screened hybrid": 1.12, "r²SCAN+rVV10": 1.12, "rev-vdW-DF2": 1.09}, {"member": "0%", "note": "HSE06's gap is 2.22 eV.", "HSE06": 1.23, "screened hybrid": 1.23, "r²SCAN+rVV10": 1.12, "rev-vdW-DF2": 1.13}, {"member": "+2%", "note": "HSE06's gap is 1.75 eV.", "HSE06": 1.05, "screened hybrid": 1.04}, {"member": "+4%", "note": "No such level was found in or near the gap."}], "agreement": {"margin": 0.1, "all methods": {"on_each_member's_sign": {"agree": 3, "disagree": 0}, "on_each_pair's_order": {"agree": 1, "disagree": 0, "too_close_to_tell": 2}}, "screened hybrid against HSE06": {"on_each_member's_sign": {"agree": 3, "disagree": 0}, "on_each_pair's_order": {"agree": 2, "disagree": 0, "too_close_to_tell": 1}, "mean_difference": -0.00333, "mean_absolute_difference_as_percent_of_the_mean_size": 0.3, "mean_absolute_difference_in_changes_between_members_as_percent_of_their_mean_size": 5.6}, "r²SCAN+rVV10 against HSE06": {"on_each_member's_sign": {"agree": 2, "disagree": 0}, "on_each_pair's_order": {"agree": 0, "disagree": 0, "too_close_to_tell": 1}, "mean_difference": -0.055, "mean_absolute_difference_as_percent_of_the_mean_size": 4.7, "mean_absolute_difference_in_changes_between_members_as_percent_of_their_mean_size": 100.0}, "rev-vdW-DF2 against HSE06": {"on_each_member's_sign": {"agree": 2, "disagree": 0}, "on_each_pair's_order": {"agree": 0, "disagree": 0, "too_close_to_tell": 1}, "mean_difference": -0.065, "mean_absolute_difference_as_percent_of_the_mean_size": 5.5, "mean_absolute_difference_in_changes_between_members_as_percent_of_their_mean_size": 63.6}}}]}